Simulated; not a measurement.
{"formula": "C14H10Cl2Fe2O4Si", "space_group": "C2/c", "property": "electric field gradients and quadrupole couplings", "method": {"name": "r²SCAN+rVV10", "program": "dft", "known_error": "In our tests on 74 crystals, 83 quadrupole couplings of various elements lay typically 10% from the measured ones, and within 25% four times in five, though small ones can be far off."}, "notes": ["The gradients are for atoms at rest. Vzz is the tensor's principal value of largest size. A coupling is the size of eQVzz/h, for the isotope's tabulated quadrupole moment Q (Stone, IAEA, INDC(NDS)-0833, 2021). A site's number counts its element's sites in the structure's order.", "Our tests had no ²H. Where water or a CH₃, NH₃ or NH₄ group turns, a measured coupling is an average, and can be far smaller.", "The remaining notes are on the crystal's structure and ground state.", "In a crystal of molecules, the gap in r²SCAN+rVV10 was typically 35 to 45% narrower than by G₀W₀ in our tests."], "caution": "Some of these results are doubtful; see the notes after them.", "values": {"sites": {"Fe": {"Vzz_1e21_V_per_m2": 8.41, "asymmetry": 0.46}, "H1": {"Vzz_1e21_V_per_m2": 2.92, "asymmetry": 0.03, "isotope": "2H", "quadrupole_coupling_size_MHz": 0.202, "highest_NQR_line_MHz": 0.153}, "H2": {"Vzz_1e21_V_per_m2": 2.93, "asymmetry": 0.05, "isotope": "2H", "quadrupole_coupling_size_MHz": 0.203, "highest_NQR_line_MHz": 0.154}, "H3": {"Vzz_1e21_V_per_m2": 2.97, "asymmetry": 0.04, "isotope": "2H", "quadrupole_coupling_size_MHz": 0.205, "highest_NQR_line_MHz": 0.156}, "H4": {"Vzz_1e21_V_per_m2": 2.88, "asymmetry": 0.04, "isotope": "2H", "quadrupole_coupling_size_MHz": 0.199, "highest_NQR_line_MHz": 0.152}, "H5": {"Vzz_1e21_V_per_m2": 2.92, "asymmetry": 0.05, "isotope": "2H", "quadrupole_coupling_size_MHz": 0.202, "highest_NQR_line_MHz": 0.154}, "Si": {"Vzz_1e21_V_per_m2": -6.23, "asymmetry": 0.72}, "C1": {"Vzz_1e21_V_per_m2": 3.0, "asymmetry": 0.28}, "C2": {"Vzz_1e21_V_per_m2": 2.55, "asymmetry": 0.33}, "C3": {"Vzz_1e21_V_per_m2": -6.23, "asymmetry": 0.19}, "C4": {"Vzz_1e21_V_per_m2": 2.77, "asymmetry": 0.23}, "C5": {"Vzz_1e21_V_per_m2": -6.27, "asymmetry": 0.19}, "C6": {"Vzz_1e21_V_per_m2": 3.06, "asymmetry": 0.28}, "C7": {"Vzz_1e21_V_per_m2": 2.76, "asymmetry": 0.26}, "O1": {"Vzz_1e21_V_per_m2": 1.59, "asymmetry": 0.94, "isotope": "17O", "quadrupole_coupling_size_MHz": 0.984, "highest_NQR_line_MHz": 0.263}, "O2": {"Vzz_1e21_V_per_m2": 1.48, "asymmetry": 0.94, "isotope": "17O", "quadrupole_coupling_size_MHz": 0.918, "highest_NQR_line_MHz": 0.245}, "Cl": {"Vzz_1e21_V_per_m2": 17.5, "asymmetry": 0.09, "Vzz_axis": "towards a neighbouring Si", "isotope": "35Cl", "quadrupole_coupling_size_MHz": 34.7, "highest_NQR_line_MHz": 17.4}}}, "structure": {"cell": {"a": 18.691, "b": 7.435, "c": 13.33, "beta": 120.97}, "sites": [["Fe", "8f", 0.1235, 0.2433, 0.3056], ["H", "8f", 0.0109, 0.1944, 0.0578], ["H", "8f", 0.039, 0.0879, 0.7017], ["H", "8f", 0.1558, 0.3568, 0.1279], ["H", "8f", 0.2031, 0.0983, 0.86], ["H", "8f", 0.2233, 0.3239, 0.6861], ["Si", "4e", 0, 0.387, 0.25], ["C", "8f", 0.0701, 0.1536, 0.1313], ["C", "8f", 0.085, 0.0053, 0.2068], ["C", "8f", 0.1273, 0.1792, 0.4326], ["C", "8f", 0.1475, 0.2389, 0.1679], ["C", "8f", 0.1714, 0.4483, 0.3616], ["C", "8f", 0.1727, -0.0022, 0.2896], ["C", "8f", 0.2113, 0.1417, 0.2657], ["O", "8f", 0.1317, 0.135, 0.5186], ["O", "8f", 0.2051, 0.4171, 0.9], ["Cl", "8f", 0.0184, 0.427, 0.884]], "relaxed_in": "r²SCAN+rVV10", "starting_structure": "a measured one from the Crystallography Open Database"}, "ground_state": {"method": "r²SCAN+rVV10", "program": "dft", "energy_above_hull_meV_per_atom": 330, "magnetic_order": "none"}, "notes_on_the_results": {"notes": ["Among the atoms of Cl, Vzz lies along 2 different directions.", "By Löwdin's projections, Cl's p orbital along the axis of Vzz holds 1.59 electrons, and the two across it 1.93 each on average. These counts move charge from anions to cations, so they compare only between sites with like neighbours, and to about 0.03 electron. In our tests such counts followed large changes of a gradient, but not always those of about 10%.", "Where the asymmetry is near 1, Vzz's sign and axis say little."]}, "run_times": {"this_property": ["r²SCAN+rVV10 single point with electric field gradients (66 atoms, 60 k-points): 41 s on 16 vCPUs (Intel Xeon).", "r²SCAN+rVV10 single point (66 atoms, 60 k-points): 65 s on 16 vCPUs (Intel Xeon).", "Together these used 28 vCPU-minutes."]}}